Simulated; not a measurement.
{"material": "amorphous SiO₂/largely crystalline HfO₂ with an oxide layer of 50% Tb and 50% W", "family": "dipole layers between amorphous silica and largely crystalline hafnia", "design": {"dopant": "W", "codopant": "Tb", "share": 50}, "added_cations_1e14_per_cm2": {"Tb": 3.63, "W": 3.63}, "method": "Learned potentials made this structure. NEP89 quenched the two films, and PET-MAD relaxed them, and then, with every mass set to 25 u, melted the middle of the stack at 5000 K, held it at 3200 K for 4.5 ps, cooled it to 1400 K in 9 ps and then to 100 K, and relaxed it. r²SCAN in our DFT code at 500 eV (PAW, Γ point, dipole correction) then relaxed it for up to 12 steps, towards 0.12 eV/Å. Atoms tagged 0 stayed where the potentials put them, and those tagged 2 moved as one body. The undoped stacks' and crystalline oxides' values were calculated beforehand in our DFT code, with the same PAW files. A threshold shift is the vacuum step of a blank, which is the same stack with a layer of HfO₂, less this stack's. The learned potential is poor for open 4f shells, so it melted Y in place of Tb, and only the DFT relaxation tells the two apart. There Tb is trivalent, with its 4f electrons held in the core, so their levels are left out of the gap.", "check_against_measurements": "This method missed its check: for six elements, differences between mean shifts were 0.32 V off, where 0.25 was allowed and predicting no change gives 0.44. That supports a large change's direction, and not its size. The other quantities are unchecked. No measured shift was compared for Tb. No measured shift was compared for W.", "limits": "There is no silicon channel, gate metal or fixed charge, and the layer was put at the interface by hand. The potentials have no explicit long-range electrostatics. PET-MAD's energies favour large dipoles more than r²SCAN's do, so it probably exaggerates differences between layers. The slab's free faces can set its gap. The melt's height is fixed by an assumed volume for each oxide, which the added thickness mostly repeats.", "note": "This is one small glass. Its step scatters from glass to glass by 0.6 to 1.2 V, depending on the layer, so only the mean of many is a prediction. A state's shares are as our DFT code divides it among the atoms, and another division would give other shares.", "caution": "Some of these results are doubtful; see the notes after them.", "zero_of_the_shifts": "The blank only adds HfO₂ to HfO₂, which should shift nothing, yet its vacuum step lies 0.26 ± 0.05 V from that of the stack with no layer, for an unknown cause. So the zero of these shifts is unsure by about that much, and those from the blank were mostly more negative than the measured ones. This layer's mean shift is negative from the blank and positive from the stack with no layer, so the calculation doesn't show which way it moves a threshold.", "threshold_shift_of_all_cells_V": {"mean": -0.208, "standard_error": 0.063, "cells": 125, "mean_from_the_stack_with_no_layer": 0.048}, "r2SCAN": {"vacuum_step_hafnia_less_silica_eV": -1.38, "slab_gap_eV": 3.519, "highest_filled_state_shares": {"O": 0.95, "Si": 0.0, "Hf": 0.05, "Tb": 0.0, "W": 0.0}, "lowest_empty_state_shares": {"O": 0.39, "Si": 0.0, "Hf": 0.03, "Tb": 0.05, "W": 0.53}, "threshold_shift_V": 0.151, "largest_force_left_eV_per_angstrom": 0.099, "dopants": {"Tb": {"effective_coordination_number": 5.05, "oxygen_bond_angstrom": 2.263, "share_of_its_oxygens_on_Si": 0.26, "share_of_its_oxygens_on_Hf": 0.32}, "W": {"effective_coordination_number": 4.14, "oxygen_bond_angstrom": 1.809, "share_of_its_oxygens_on_Si": 0.12, "share_of_its_oxygens_on_Hf": 0.35}}, "Si_O_Si_bridges": 46, "oxygens_on_one_Si": 5, "O_O_bonds": 0}, "structure_from_the_learned_potentials": {"cell_angstrom": [10.5, 10.5, 30.0], "elements": "O Si O O Si Si O O O O O Si O Si O Si O O Si O O O O Si Si O Si O Si O Si O O O Si Si O O Si O O O Si O Si O Si Si Si O O O Si Si O O O Si O O O O O O O Si O O O O O O O O O Hf Hf O O O O O O O O Hf O O O O O O O Hf O O O O O O Hf Hf O O O O Hf O Hf Hf O O O Hf Hf O O O O Hf O O O Hf O Hf O O O Hf Hf Hf O Hf O Hf O Hf Hf Hf Hf O O Hf O O O O O Tb O O Tb O O W O O O O O Tb W W O W O O O Tb", "tags": "10000011001001100010110110111100101010111001000100110000111000100000101021221112222212211222121221111221111112211112122111212222222222111122111111111111111111111111111111", "positions_angstrom": [[8.272, 9.587, 9.597], [5.124, 1.172, 6.201], [5.323, 3.706, 8.539], [8.865, 1.651, 5.904], [7.66, 2.62, 6.423], [10.136, 1.412, 6.874], [8.742, 1.09, 13.014], [3.835, 0.412, 10.381], [8.237, 4.099, 6.17], [4.528, 6.225, 8.545], [0.111, 8.117, 12.198], [8.641, 9.618, 8.031], [7.549, 8.554, 5.179], [3.862, 2.452, 13.364], [4.642, 3.514, 14.25], [0.167, 6.698, 8.565], [8.772, 8.165, 7.329], [3.753, 8.69, 9.006], [2.896, 9.999, 9.411], [9.89, 0.076, 7.752], [9.83, 4.103, 10.29], [4.834, 1.345, 12.647], [0.75, 8.021, 7.769], [9.418, 7.299, 11.394], [1.252, 9.347, 11.89], [2.434, 0.303, 8.065], [7.131, 8.924, 10.548], [8.019, 8.07, 11.587], [2.312, 3.793, 10.883], [3.431, 4.472, 9.993], [5.025, 7.752, 8.589], [9.002, 6.321, 5.36], [6.031, 1.834, 10.285], [10.246, 2.674, 7.902], [10.001, 1.437, 11.975], [6.013, 2.256, 8.736], [0.595, 0.287, 12.332], [3.163, 4.462, 7.142], [10.386, 2.785, 9.555], [1.387, 5.033, 11.452], [6.198, 9.979, 11.339], [3.552, 1.296, 5.821], [1.809, 5.321, 6.839], [2.98, 3.108, 12.174], [9.44, 5.14, 6.389], [1.423, 5.681, 8.392], [2.34, 0.419, 6.455], [10.296, 4.564, 11.925], [8.935, 7.883, 5.72], [7.305, 10.165, 7.306], [1.616, 9.529, 10.306], [10.35, 2.954, 12.466], [4.047, 4.688, 8.534], [1.264, 8.144, 6.22], [5.156, 1.198, 7.839], [0.493, 4.634, 6.119], [6.194, 7.932, 9.686], [5.199, 0.749, 11.183], [9.726, 1.499, 10.375], [9.471, 5.82, 7.866], [0.996, 1.225, 6.049], [10.416, 8.448, 5.316], [9.184, 5.806, 11.895], [2.024, 6.709, 5.973], [6.22, 2.295, 5.711], [6.49, 9.203, 6.258], [7.465, 2.416, 8.027], [5.609, 8.139, 7.114], [10.079, 7.257, 9.922], [2.268, 9.375, 5.932], [1.488, 2.746, 9.96], [5.518, 10.246, 5.523], [4.411, 5.03, 24.771], [5.495, 5.015, 21.107], [6.895, 10.278, 23.003], [8.37, 3.279, 24.39], [9.32, 6.656, 20.682], [5.56, 8.582, 21.109], [5.653, 6.85, 19.209], [1.646, 3.275, 23.004], [4.413, 8.527, 24.768], [6.892, 3.28, 23.008], [9.618, 3.287, 22.803], [4.414, 1.528, 24.768], [6.605, 6.578, 15.384], [5.78, 5.03, 23.298], [4.371, 10.281, 22.811], [5.465, 3.154, 19.211], [1.475, 5.366, 17.356], [1.646, 6.775, 23.007], [1.971, 1.523, 24.818], [9.665, 1.531, 24.756], [8.196, 4.964, 20.943], [0.532, 5.026, 23.29], [3.001, 1.571, 20.928], [7.225, 8.53, 24.819], [1.97, 5.023, 24.82], [8.221, 1.466, 20.998], [3.04, 8.487, 20.98], [5.521, 1.493, 21.173], [1.609, 1.61, 19.398], [0.535, 8.525, 23.287], [4.367, 6.781, 22.812], [7.961, 3.161, 19.14], [6.444, 5.004, 17.319], [0.238, 4.97, 21.157], [6.78, 1.518, 19.576], [0.27, 1.478, 21.058], [6.693, 8.631, 19.325], [0.536, 1.525, 23.286], [7.226, 1.528, 24.818], [0.243, 3.309, 19.174], [7.43, 2.944, 14.877], [9.387, 10.279, 20.665], [4.09, 3.309, 20.694], [1.971, 8.527, 24.818], [0.222, 5.117, 13.544], [6.894, 6.778, 23.008], [1.648, 10.276, 23.001], [1.508, 5.03, 19.493], [2.682, 5.443, 15.051], [1.813, 1.572, 17.224], [9.664, 5.031, 24.764], [9.384, 3.238, 20.664], [9.666, 8.527, 24.759], [8.371, 6.777, 24.391], [4.366, 3.284, 22.813], [9.618, 6.78, 22.802], [7.224, 5.028, 24.821], [3.116, 3.274, 24.397], [8.372, 10.277, 24.388], [5.783, 1.528, 23.296], [9.621, 10.279, 22.802], [3.118, 10.275, 24.394], [0.244, 8.644, 21.163], [6.739, 4.846, 19.451], [2.726, 3.338, 19.155], [4.186, 6.805, 20.645], [3.118, 6.775, 24.397], [5.784, 8.529, 23.296], [4.104, 10.288, 20.704], [2.774, 6.852, 19.008], [2.992, 5.116, 20.9], [1.553, 8.541, 19.564], [1.07, 7.309, 15.29], [8.224, 0.463, 15.95], [1.244, 8.398, 17.496], [8.246, 8.434, 20.588], [3.905, 7.126, 16.529], [1.799, 6.674, 13.313], [0.438, 10.317, 15.509], [0.267, 6.784, 19.376], [4.856, 5.162, 15.59], [2.711, 1.703, 14.342], [8.154, 6.232, 18.784], [7.657, 6.37, 16.83], [7.766, 8.206, 17.309], [9.156, 5.712, 16.19], [8.037, 10.394, 18.946], [10.134, 2.511, 15.371], [5.512, 10.302, 19.174], [9.539, 9.655, 17.206], [8.635, 1.735, 14.775], [2.022, 0.636, 15.714], [2.438, 8.72, 12.752], [2.154, 6.969, 16.709], [3.185, 9.932, 16.014], [2.651, 10.282, 19.25], [0.127, 10.264, 19.038], [0.483, 4.537, 15.497]]}, "structure_after_r2SCAN": {"cell_angstrom": [10.5, 10.5, 30.0], "elements": "O Si O O Si Si O O O O O Si O Si O Si O O Si O O O O Si Si O Si O Si O Si O O O Si Si O O Si O O O Si O Si O Si Si Si O O O Si Si O O O Si O O O O O O O Si O O O O O O O O O Hf Hf O O O O O O O O Hf O O O O O O O Hf O O O O O O Hf Hf O O O O Hf O Hf Hf O O O Hf Hf O O O O Hf O O O Hf O Hf O O O Hf Hf Hf O Hf O Hf O Hf Hf Hf Hf O O Hf O O O O O Tb O O Tb O O W O O O O O Tb W W O W O O O Tb", "tags": "10000011001001100010110110111100101010111001000100110000111000100000101021221112222212211222121221111221111112211112122111212222222222111122111111111111111111111111111111", "positions_angstrom": [[8.286, 9.56, 9.598], [5.124, 1.172, 6.201], [5.323, 3.706, 8.539], [8.865, 1.651, 5.904], [7.66, 2.62, 6.423], [10.136, 1.412, 6.874], [8.767, 0.953, 12.95], [3.817, 0.403, 10.358], [8.237, 4.099, 6.17], [4.528, 6.225, 8.545], [0.123, 8.095, 12.186], [8.641, 9.618, 8.031], [7.549, 8.554, 5.179], [3.865, 2.331, 13.32], [4.715, 3.341, 14.192], [0.167, 6.698, 8.565], [8.772, 8.165, 7.329], [3.753, 8.69, 9.006], [2.882, 9.987, 9.4], [9.89, 0.076, 7.752], [9.834, 4.049, 10.297], [4.822, 1.213, 12.623], [0.75, 8.021, 7.769], [9.432, 7.257, 11.409], [1.27, 9.302, 11.862], [2.434, 0.303, 8.065], [7.149, 8.874, 10.532], [8.021, 8.019, 11.583], [2.331, 3.729, 10.856], [3.442, 4.445, 9.988], [5.025, 7.752, 8.589], [9.002, 6.321, 5.36], [6.031, 1.801, 10.277], [10.246, 2.674, 7.902], [10.029, 1.376, 11.955], [6.013, 2.256, 8.736], [0.658, 0.26, 12.311], [3.163, 4.462, 7.142], [10.396, 2.744, 9.548], [1.4, 4.964, 11.403], [6.188, 9.919, 11.292], [3.552, 1.296, 5.821], [1.809, 5.321, 6.839], [3.005, 3.039, 12.139], [9.44, 5.14, 6.389], [1.423, 5.681, 8.392], [2.34, 0.419, 6.455], [10.314, 4.513, 11.914], [8.935, 7.883, 5.72], [7.305, 10.165, 7.306], [1.598, 9.494, 10.27], [10.347, 2.895, 12.474], [4.047, 4.688, 8.534], [1.264, 8.144, 6.22], [5.156, 1.198, 7.839], [0.493, 4.634, 6.119], [6.213, 7.888, 9.668], [5.199, 0.692, 11.143], [9.753, 1.449, 10.358], [9.471, 5.82, 7.866], [0.996, 1.225, 6.049], [10.416, 8.448, 5.316], [9.205, 5.76, 11.898], [2.024, 6.709, 5.973], [6.22, 2.295, 5.711], [6.49, 9.203, 6.258], [7.465, 2.416, 8.027], [5.609, 8.139, 7.114], [10.078, 7.23, 9.93], [2.268, 9.375, 5.932], [1.502, 2.695, 9.93], [5.518, 10.246, 5.523], [4.5, 4.703, 24.623], [5.591, 4.698, 20.959], [6.984, 9.952, 22.855], [8.459, 2.952, 24.242], [9.434, 6.326, 20.532], [5.666, 8.264, 20.954], [5.786, 6.526, 19.064], [1.734, 2.949, 22.856], [4.502, 8.201, 24.619], [6.981, 2.953, 22.86], [9.706, 2.961, 22.655], [4.502, 1.202, 24.62], [6.859, 6.286, 15.232], [5.869, 4.703, 23.15], [4.459, 9.954, 22.662], [5.576, 2.847, 19.066], [1.63, 5.09, 17.207], [1.734, 6.449, 22.858], [2.06, 1.197, 24.67], [9.754, 1.204, 24.608], [8.292, 4.636, 20.817], [0.62, 4.7, 23.141], [3.1, 1.254, 20.795], [7.314, 8.204, 24.671], [2.059, 4.697, 24.671], [8.31, 1.143, 20.853], [3.148, 8.164, 20.854], [5.616, 1.175, 21.018], [1.709, 1.281, 19.28], [0.624, 8.198, 23.139], [4.455, 6.454, 22.664], [8.075, 2.839, 18.993], [6.596, 4.722, 17.18], [0.336, 4.647, 20.999], [6.884, 1.201, 19.425], [0.36, 1.16, 20.922], [6.802, 8.325, 19.182], [0.624, 1.198, 23.138], [7.314, 1.201, 24.67], [0.351, 2.99, 19.032], [7.562, 2.781, 14.902], [9.477, 9.954, 20.528], [4.192, 2.99, 20.542], [2.06, 8.2, 24.67], [0.298, 5.068, 13.492], [6.983, 6.452, 22.86], [1.736, 9.95, 22.853], [1.617, 4.704, 19.336], [2.816, 5.293, 14.922], [1.863, 1.236, 17.12], [9.752, 4.705, 24.616], [9.484, 2.915, 20.518], [9.754, 8.201, 24.611], [8.46, 6.45, 24.243], [4.454, 2.958, 22.665], [9.707, 6.453, 22.654], [7.312, 4.702, 24.673], [3.205, 2.948, 24.249], [8.46, 9.951, 24.24], [5.871, 1.202, 23.148], [9.71, 9.953, 22.654], [3.206, 9.948, 24.246], [0.335, 8.321, 21.022], [6.856, 4.524, 19.318], [2.835, 3.007, 19.002], [4.299, 6.486, 20.491], [3.206, 6.448, 24.249], [5.872, 8.203, 23.148], [4.212, 9.971, 20.557], [2.906, 6.554, 18.856], [3.09, 4.801, 20.739], [1.665, 8.224, 19.451], [1.208, 7.155, 15.196], [8.29, 0.242, 15.891], [1.375, 8.134, 17.39], [8.35, 8.104, 20.436], [4.044, 6.936, 16.401], [1.923, 6.585, 13.228], [0.492, 10.04, 15.333], [0.396, 6.468, 19.236], [5.034, 5.005, 15.467], [2.69, 1.626, 14.281], [8.31, 5.891, 18.665], [7.861, 6.04, 16.709], [7.935, 7.87, 17.196], [9.371, 5.367, 16.113], [8.141, 10.068, 18.807], [10.273, 2.211, 15.296], [5.614, 9.981, 19.024], [9.651, 9.367, 17.066], [8.717, 1.529, 14.74], [2.052, 0.396, 15.557], [2.478, 8.677, 12.685], [2.294, 6.723, 16.589], [3.257, 9.715, 15.77], [2.762, 9.963, 19.122], [0.234, 9.953, 18.92], [0.699, 4.227, 15.346]]}, "notes_on_the_results": {"known_limit": "Where our DFT code holds a lanthanide's 4f shell in the core, it uses pslibrary's PAW files with an added f projector. That projector was set by agreement with VASP, so a repeat in VASP isn't wholly independent. "}, "run_times": ["melt and quench of 2 cells with the learned potential PET-MAD, 64 runs (170 atoms): 2,822 to 5,839 s each on 4 vCPUs (AMD EPYC, Intel Xeon).", "r²SCAN relaxation in our DFT code, 128 runs (170 atoms): 163 to 1,241 s each on 16 vCPUs (AMD EPYC, Intel Xeon).", "HSE06 single point in our DFT code, 3 runs (170 atoms): 606 to 1,069 s each on 16 vCPUs (AMD EPYC, Intel Xeon)."]}